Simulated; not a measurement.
{"formula": "FeCoCuGe2", "space_group": "Pmma", "property": "magnetic ground state among collinear orders", "method": {"name": "r²SCAN", "program": "dft", "known_error": "On metals of V to Ni other than oxides and halides in our tests, it told rightly whether a magnet has a net moment or is an antiferromagnet in 82 of 96, made strong magnets' net moments 14% too large on average, and gave moments to 13 of 22 that have no magnetic order. Its competing phases and elements may have used any of our builds. Put on one zero, their energies agreed within 0.13 meV per atom in nine of ten, but about one magnetic run in fifty ended in another state."}, "notes": ["The moments are spins alone, and a site's is that within a sphere whose radius is about 0.4 of its atom's shortest bond.", "r²SCAN puts the magnetic metals Cr, Fe and Co too low in energy beside many of their compounds, so one that has been made can seem unstable, most of all where that element is among its competing phases.", "Plain r²SCAN's moments in the antiferromagnetic metals that we tested were about right where the measured ones are large, but 1 to 2 μB too high where those are about 2 μB or less. Plain r²SCAN also gives moments, small or large, to many metals that have no magnetic order."], "caution": "Some of these results are doubtful; see the notes after them.", "values": {"magnetic_order": "antiferromagnetic", "kind_of_order_is_decided_in_this_method": true, "net_moment_μB_per_formula_unit": 0.0, "site_moments_μB": {"Fe": [2.26, -2.26], "Co": [1.04, -1.04]}, "list_of_orders": [{"order": "the ground state's order (spins opposed in all of the Co–Fe pairs at 2.62 Å, all of the Fe–Fe pairs at 3.25 Å and all at 3.96 Å)", "energy_meV_per_magnetic_atom": -69}, {"order": "spins opposed in all of the Co–Fe pairs at 2.62 Å, none of the Fe–Fe pairs at 3.25 Å and all at 3.96 Å", "energy_meV_per_magnetic_atom": -21}, {"order": "parallel spins (0.1 μB on Co)", "energy_meV_per_magnetic_atom": 0}, {"order": "Co opposed to Fe (spins opposed in all of the Co–Fe pairs at 2.62 Å, none of the Fe–Fe pairs at 3.25 Å and none at 3.96 Å) (0.8 μB on Co)", "energy_meV_per_magnetic_atom": 6.4}]}, "structure": {"cell": {"a": 4.914, "b": 3.964, "c": 6.755}, "sites": [["Fe", "2e", 0.25, 0, 0.3427], ["Co", "2a", 0, 0, 0], ["Cu", "2d", 0, 0.5, 0.5], ["Ge", "2e", 0.25, 0, 0.6937], ["Ge", "2f", 0.25, 0.5, 0.1207]], "relaxed_in": "r²SCAN", "starting_structure": "a calculated one, made by putting other elements into a structure from the Materials Project or the Crystallography Open Database and relaxing it with the learned potential PET-OMat"}, "ground_state": {"method": "r²SCAN", "program": "dft", "energy_above_hull_meV_per_atom": 83}, "notes_on_the_results": {"notes": ["By their coarse meshes of k-points, the list's energies can be several meV off.", "Spins are parallel out to 2.46 Å, and opposed in all of the Co–Fe pairs at 2.62 Å and in all of the Fe–Fe pairs at 3.25 Å. The spins form alternating (011) layers, 1.2 Å apart.", "This is the lowest state found from 26 collinear starts. The list's distances and energies, per Fe or Co atom, are from rougher runs with fewer k-points, on one structure close to the final one. With the two compared states relaxed and with the full k-points, this state lies 46 meV per Fe or Co atom below parallel spins. The list leaves out further states, from +3.7 up."]}}